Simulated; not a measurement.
{"formula": "Nb7Ir6", "space_group": "R-3m", "property": "Mössbauer parameters", "of": {"nucleus": "193Ir"}, "method": {"name": "r²SCAN", "program": "dft", "known_error": "These runs use's own PAW data, which differ from the ground state's."}, "notes": ["Spin–orbit coupling is left out, which can move the gradients at and beside Ir. In our tests it moved some heavy elements' by next to nothing, and Bi's in Bi₂Se₃ by over half."], "values": {"sites": {"Ir": {"isomer_shift_mm_per_s": 1.4, "quadrupole_splitting_mm_per_s": -2.85, "Vzz_1e21_V_per_m2": -17.7, "asymmetry": 0.53, "Vzz_axis": "at 30° to its shortest bond (to Ir)"}}}, "structure": {"cell": {"a": 5.275, "c": 26.655}, "sites": [["Nb", "3a", 0, 0, 0], ["Nb", "6c", 0, 0, 0.166], ["Nb", "6c", 0, 0, 0.3481], ["Nb", "6c", 0, 0, 0.4512], ["Ir", "18h", 0.1638, 0.8362, 0.7457]], "relaxed_in": "r²SCAN", "starting_structure": "a guess, made by putting other elements into another crystal's structure, and relaxing or resizing it with learned potentials"}, "ground_state": {"method": "r²SCAN", "program": "dft", "energy_above_hull_meV_per_atom": 31, "magnetic_order": "none"}, "notes_on_the_results": {"notes": ["The parameters are for atoms at rest. Velocities are for the γ ray of 73 keV. The splitting has the sign of eQVzz, for the ground level's tabulated quadrupole moment Q of +751 mb (Stone, IAEA, INDC(NDS)-0833, 2021).", "By Löwdin's projections in the DFT code, Ir's d orbitals hold 7.87 electrons, and dxy + dx²−y² − (dxz + dyz)/2 − dz² is +0.08, with z along the axis of Vzz. These counts move charge from anions to cations, so they compare only between sites with like neighbours, and to about 0.03 electron. A positive imbalance makes Vzz more positive, but uneven p orbitals, which aren't counted, often outweigh it.", "The isomer shift is against Ir metal, from the density at the nucleus by a straight line that is fitted to the measured shifts of 7 sites. So few sites make the known error itself unsure, and five of them are complex ions, which we calculated in salts of our own choice."]}, "run_times": {"this_property": ["r²SCAN single point with electric field gradients (13 atoms, 864 k-points): 97 s on 4 vCPUs (Intel Xeon).", "r²SCAN single point with electric field gradients on a coarser k-mesh as a check (13 atoms, 500 k-points): 91 s on 4 vCPUs (Intel Xeon).", "r²SCAN single point (13 atoms, 500 k-points): 57 s on 4 vCPUs (Intel Xeon).", "Together these used 16 vCPU-minutes."]}}